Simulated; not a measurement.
{"material": "amorphous Hf₀.₈Er₀.₂O₁.₉ on GaN", "family": "amorphous insulators on GaN and silicon carbide", "design": {"channel": "GaN", "host": "Hf", "guest": "Er", "share": 0.2, "nitrogen": 0}, "what": "band alignment of amorphous Hf₀.₈Er₀.₂O₁.₉ on GaN(0001)", "method": "The line-up is the mean of 10 stacks in r²SCAN, and the insulator's edges are the median of 6 vibrating cells in dielectric-dependent PBE0. All were quenched with the learned potential PET-MAD. The channel's edges are HSE06's, with spin–orbit coupling. The code is our DFT code, but for the channel's lattice and spin–orbit shift and the permittivity, which are VASP's. The interfaces are abrupt, with no interlayer. A stack has a gap if r²SCAN gives it over 0.3 eV at its one k-point. The others are averaged in, and the barriers are unsound if they are the majority. The optical permittivity is from r²SCAN in VASP.", "check_against_measurements": {"summary": "Barriers for holes were compared with 18 photoemission values from three groups, mostly of simple oxides on GaN. A change of insulator within one group's values was 0.63 eV off, against 1.03 eV for predicting no change, but among the metal oxides alone it was hardly better than predicting no change. Barriers for electrons failed the same check (1.6 eV off, no better than no change), and oxynitrides, the interface's own dipole and the other properties are unchecked.", "properties": {"barrier for holes": {"bar": "missed, with an error in a change of 0.63 eV, where 0.5 was allowed and predicting no change gives 1.03", "least_change_taken_as_resolved": "0.65 eV"}}, "failed": {"barrier for electrons": "an error in a change of 1.63 eV, against a bar of 0.50 and 1.60 for predicting no change"}}, "known_limit": "Against 12 measured cases on GaN and SiC, ten of this method's conduction edges were within about 0.8 eV, as often high as low. MgO's was about 3 eV too low, and that of an oxide of Al and Ti 1.5 eV too high. So a change in the barrier for electrons between insulators was no better than predicting none. Where our DFT code holds a lanthanide's 4f shell in the core, it uses pslibrary's PAW files with an added f projector. That projector was set by agreement with VASP, so a repeat in VASP isn't wholly independent.", "caveats": ["The learned potential treated Er as Y. DFT has Er with its 4f shell in the core, so the edges leave out any 4f levels.", "By our own rule, a cell is partly crystallised if its cations' strongest Bragg peak is over half a perfect crystal's. Glassy ones have 0.15 to 0.4 of it, and some lie between.", "The hybrid's gaps of these glasses can miss those of real films by about 2 eV either way. Silica's is 9.9 eV against a measured 8.9 (Afanas'ev and Stesmans, 2000), and MgO's barriers on GaN are 2.3 eV for holes and 0.1 for electrons, against a measured 1.2 and 2.8 (Supardan and colleagues, 2019)."], "against_photoemission": "This very pair wasn't compared. In the check's HfO₂ on GaN, the barrier for holes is 0.31 eV above the median of 2 series of measurements (whose values span 1.3 eV). This design may miss by another amount.", "percent_of_stacks_with_a_gap": 100.0, "channel_gap_ev": 3.154, "values": {"electron_barrier_ev": 1.878, "hole_barrier_ev": 1.203, "insulator_gap_ev": 6.235, "density_g_cm3": 8.963, "optical_permittivity": 4.051}, "standard_errors_of_sampling": {"electron_barrier_ev": 0.153, "hole_barrier_ev": 0.081, "insulator_gap_ev": 0.147, "density_g_cm3": 0.121, "optical_permittivity": 0.05}, "partly_crystallised_but_counted_with_the_rest": {"stacks": "0 of 10", "cells_of_the_glass": "3 of 6"}, "definitions": "The barrier for holes is the channel's valence edge less the insulator's, and that for electrons is the insulator's conduction edge less the channel's. By our own rule, the glass's valence edge passes over one filled level for every 20 anions, which in oxides usually puts it 0.2 to 0.7 eV under the highest, and with nitrogen can put it further. Its conduction edge passes over up to as many empty levels that are spread over fewer than ten atoms.", "run_times": ["r²SCAN and HSE06 on the channel's crystal in our DFT code (4 atoms): 11 s on 16 vCPUs (Intel Xeon).", "melt, quench and vibrations of the glass with PET-MAD, 6 runs (87 atoms): 873 to 2,507 s each on 4 vCPUs (AMD EPYC, Intel Xeon).", "r²SCAN relaxation of the glass in our DFT code, 6 runs (87 atoms): 126 to 917 s each on 16 vCPUs (AMD EPYC, Intel Xeon).", "levels of the glass in our DFT code, once with HSE06 and twice with dielectric-dependent PBE0, 6 runs (87 atoms): 383 to 683 s each on 16 vCPUs (Intel Xeon).", "melt and quench of the insulator on the channel with PET-MAD, 10 runs (293 atoms): 620 to 1,708 s each on 16 vCPUs (AMD EPYC, Intel Xeon).", "r²SCAN relaxation of the stack in our DFT code, 10 runs (383 atoms): 606 to 1,293 s each on 16 vCPUs (Intel Xeon)."]}